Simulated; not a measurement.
{"formula": "Mn3In2Sb3O14", "space_group": "C2/m", "property": "surface energy and band edges", "of": {"face": "(1 1 0)", "terminations": ["2 O, with O at 0.14 Å beneath it as cut", "3 O, with O at 0.25 Å beneath it as cut"]}, "method": {"name": "r²SCAN+U (U = 1.7 eV on Mn) on a slab", "program": "dft"}, "notes": ["The slab's two sides differ, so its energy and stress are their means, and any pair of numbers is in the order of the terminations.", "With a U, the d or f electrons at a face may have several states, and no other was sought.", "The slab is bare and stoichiometric. A learned potential (PET-OMat) chose its cut.", "The values leave out spin–orbit coupling.", "The remaining notes are on the crystal's structure and ground state.", "In our tests on oxides of divalent Mn or Ni, the gap in r²SCAN with a U was mostly too narrow, by up to 1.8 eV.", "r²SCAN+U can choose the wrong magnetic order, or give one to a crystal that really has none."], "caution": "Some of these results are doubtful; see the notes after them.", "structure": {"cell": {"a": 12.165, "b": 7.097, "c": 7.252, "beta": 124.18}, "sites": [["Mn", "2a", 0, 0, 0], ["Mn", "2b", 0, 0.5, 0], ["Mn", "2c", 0, 0, 0.5], ["In", "4f", 0.25, 0.25, 0.5], ["Sb", "2d", 0, 0.5, 0.5], ["Sb", "4e", 0.25, 0.25, 0], ["O", "4i", 0.1271, 0, 0.3815], ["O", "4i", 0.1701, 0, 0.9372], ["O", "4i", 0.4034, 0, 0.6392], ["O", "8j", 0.119, 0.289, 0.6782], ["O", "8j", 0.1285, 0.3009, 0.0901]], "relaxed_in": "r²SCAN+U (U = 1.7 eV on Mn)", "starting_structure": "a calculated one from the Materials Project", "slab": {"atoms": 66, "thickness_A": 17.4, "surface_cell": {"a": 7.04, "b": 7.25, "gamma": 60.9}}}, "values": {"mean_surface_energy_J_per_m2": null, "ionisation_energy_eV": null, "electron_affinity_eV": null}, "ground_state": {"method": "r²SCAN+U", "program": "dft", "energy_above_hull_meV_per_atom": 40, "magnetic_order": "ferrimagnetic", "kind_of_order_is_decided_in_this_method": false}, "notes_on_the_results": {"notes": ["As cut, the slab has an electric field inside, from a polar cut or from charge that passes between its sides, and it wasn't relaxed. Another termination of this face needn't have one. Such a field tilts a slab's levels, and makes its energy depend on its thickness. So its figures are unreliable, and none is given as a value.", "The cut breaks 6.7 Mn–O (1.93 to 2.51 Å), 4.5 In–O (2.16 to 2.35 Å) and 4.5 Sb–O (1.95 to 1.98 Å) bonds per nm², for the two new faces together.", "The remaining notes are on the crystal's structure and ground state.", "The magnetic order is undecided, since the lowest states are too close to rank with confidence."], "on_the_method": {"known_error": "None applies, since it gives no value."}}, "run_times": {"this_property": ["The learned potential PET-OMat, first guess at the structure, which DFT may not use (22 atoms): 11 s on 4 vCPUs (AMD EPYC).", "The learned potential PET-OMat, screening and relaxations of candidate slabs, 3 runs (at most 96 atoms): from 4.5 min to 11 min (both of those: 1 face) on 16 vCPUs, summing to 26 min.", "r²SCAN+U single point, 30 runs (spin-polarised): from 12 s (44 atoms, 30 k-points) to 30 min (66 atoms, 64 k-points, cell with vacuum) on 16 vCPUs, summing to 2.9 h.", "r²SCAN+U single point, 3 runs (22 atoms, 45 k-points, spin-polarised): 32 to 63 s each on 4 vCPUs (Intel Xeon), summing to 2.2 min.", "r²SCAN+U single point, 4 runs (132 atoms, 40 k-points, spin-polarised, cell with vacuum): 13 to 33 min each on 32 vCPUs (Intel Xeon), summing to 85 min.", "r²SCAN+U relaxation in a fixed cell, 15 runs (spin-polarised): from 53 s (44 atoms, 30 k-points, 6 steps) to 15 min (88 atoms, 18 k-points, cell with vacuum, 5 steps) on 16 vCPUs, summing to 90 min.", "r²SCAN+U relaxation in a fixed cell, 4 runs (spin-polarised): from 11 min (44 atoms, 480 k-points, 9 steps) to 18 min (132 atoms, 18 k-points, cell with vacuum, 15 steps) on 32 vCPUs, summing to 53 min.", "HSE06 single point (22 atoms, 3×3×3 k-mesh, spin-polarised): 19 s on 16 vCPUs (AMD EPYC).", "r²SCAN+U single point with band energies (22 atoms, 3×3×3 k-mesh, bands at 1 k-point, spin-polarised): 23 s on 4 vCPUs (Intel Xeon).", "r²SCAN+U single point with band energies (132 atoms, 12 k-points, bands at 17 k-points, spin-polarised, cell with vacuum): 19 min on 16 vCPUs (Intel Xeon).", "HSE06 single point, unfinished, 3 runs (88 atoms, 6 k-points, spin-polarised, cell with vacuum): 5.0 to 10 h each on 32 vCPUs (Intel Xeon), summing to 20 h.", "HSE06 single point (44 atoms, 9 k-points, spin-polarised, cell with vacuum): 88 min on 16 vCPUs (Intel Xeon).", "Together these used 820 vCPU-hours.", "These runs were for 7 cuts of its faces together."]}}